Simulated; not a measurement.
{"formula": "RbAgI2", "space_group": "Cmcm", "property": "effective masses", "method": {"name": "r²SCAN+rVV10 without spin–orbit coupling or phonons, as the bare bands' conductivity masses, averaged over each edge's carriers at 300 K", "program": "The DFT code and BoltzTraP2 26.3.1", "known_error": "In our tests against HSE06 with spin–orbit coupling, r²SCAN's mean masses were 8% off for the electrons of 12 semiconductors and 13% off for the holes of nine, which were mostly too light."}, "notes": ["A carrier's mass is the harmonic mean over directions.", "The distance to the next band is the least at one k-point, among the states within 0.1 eV of the edge.", "Spin–orbit coupling on its heavy atoms can change the masses markedly.", "Values are capped at 50 mₑ. A heavier mass is only rough, and the interpolation's noise can make it far too light.", "Coordinates of k are in the reciprocal axes of the conventional cell.", "The remaining notes are on the crystal's structure and ground state.", "r²SCAN+rVV10 puts Cu's and Ag's filled d levels too high, so such a compound's gap is typically 1 to 2 eV too narrow, and can close.", "With spin–orbit coupling a gap in r²SCAN+rVV10 is usually too narrow, so it needn't be nearer the real one than the gap without."], "values": {"electron_mass_mₑ": 0.32, "electron_masses_by_direction_mₑ": {"along a": 0.26, "along c": 0.32, "along b": 0.42}, "electron_density_of_states_mass_mₑ": 0.32, "effective_density_of_conduction_states_at_300_K_per_cm3": 4.4e+18, "conduction_bottom_at": "Γ", "distance_to_the_next_conduction_band_eV": 1.27, "hole_mass_mₑ": 1.2, "hole_masses_by_direction_mₑ": {"along c": 0.43, "along a": 4.3, "along b": "over 50"}, "hole_density_of_states_mass_mₑ": 3.5, "effective_density_of_valence_states_at_300_K_per_cm3": 1.7e+20, "valence_top_at": "zone-boundary point k = (0, 1, 0)", "distance_to_the_next_valence_band_eV": 0.16}, "structure": {"cell": {"a": 4.796, "b": 16.028, "c": 8.281}, "sites": [["Rb", "4c", 0, 0.3852, 0.25], ["Ag", "4c", 0, 0.1244, 0.25], ["I", "4a", 0, 0, 0], ["I", "4c", 0, 0.7144, 0.25]], "relaxed_in": "r²SCAN+rVV10", "starting_structure": "a calculated one, made by putting other elements into a structure from the Materials Project or the Crystallography Open Database and relaxing it with the learned potential PET-OMat"}, "ground_state": {"method": "r²SCAN+rVV10", "program": "dft", "energy_above_hull_meV_per_atom": 23, "magnetic_order": "none"}, "notes_on_the_results": {"notes": ["The valence band comes within 0.02 eV of its top at Γ too.", "Holes, whose edge lies at the zone-boundary point k = (0, 1, 0): 0.43 mₑ along c, 4.35 along a and 82 along b, with a harmonic mean of 1.18. Their band comes within 0.02 eV of that edge at Γ, where the gap counts as direct. Their density-of-states mass, with all bands and valleys, is 3.54 mₑ. At the edge's own wavevector, the next band lies 0.42 eV lower. Among the states within 0.1 eV of the edge, that vertical distance falls to about 0.16 eV."]}, "run_times": {"this_property": ["r²SCAN+rVV10 single point with band energies (8 atoms, 45 k-points, bands at 37 k-points): 23 s on 4 vCPUs (Intel Xeon).", "r²SCAN+rVV10 single point with band energies, 5 runs (8 atoms, 45 k-points): from 12 s to 26 s (both of those: bands at 320 k-points) on 16 vCPUs (Intel Xeon), summing to 93 s.", "BoltzTraP2, band interpolation and Boltzmann transport (8 atoms, 5 bands, 672 irreducible k-points): 14 s on 4 vCPUs (AMD EPYC).", "Together these used 27 vCPU-minutes."]}}